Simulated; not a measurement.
{"formula": "Ba8AsP3Cl4", "space_group": "R-3m", "property": "spin–orbit splittings at the band edges", "method": {"name": "r²SCAN with spin–orbit coupling", "program": "dft", "known_error": "In our tests on 11 semiconductors with no atom heavier than tellurium, r²SCAN's split-off energies were typically 5% under the measured ones (in Carrier and Wei, arXiv:cond-mat/0403409), while its gaps are usually too narrow, and its spin splittings have had only one test against measurement (Sakano et al., arXiv:1205.3005)."}, "notes": ["The bands, and so the gap, were made self-consistent with spin–orbit coupling, with no atom moved.", "The crystal has an inversion, which with time reversal keeps every level twofold, so no band's spins are split.", "The remaining notes are on the crystal's structure and ground state.", "The gap in r²SCAN+rVV10 is typically 20 to 30% too narrow, by our tests."], "structure": {"cell": {"a": 9.329, "c": 22.331}, "sites": [["Ba", "6c", 0, 0, 0.2578], ["Ba", "18h", 0.1651, 0.8349, 0.5907], ["As", "3a", 0, 0, 0], ["P", "9e", 0.5, 0, 0], ["Cl", "3b", 0, 0, 0.5], ["Cl", "9d", 0.5, 0, 0.5]], "relaxed_in": "r²SCAN+rVV10", "starting_structure": "a calculated one from the Alexandria database"}, "values": {"r²SCAN_gap_without_the_coupling_eV": 1.34, "r²SCAN_gap_with_the_coupling_eV": 1.3, "valence_top_at": "Γ", "conduction_bottom_at": "Γ", "valence_spin_splitting_meV": 0, "valence_spin_splitting_coefficient_α_eV_Å": 0, "conduction_spin_splitting_meV": 0, "conduction_spin_splitting_coefficient_α_eV_Å": 0}, "ground_state": {"method": "r²SCAN+rVV10", "program": "dft", "energy_above_hull_meV_per_atom": 1, "magnetic_order": "none"}, "notes_on_the_results": {"notes": ["Without the coupling, the conduction edge at Γ has three levels within 1.0 meV. With it, the second pair of levels there lies under 1 meV higher than the first, and the third under 1 meV higher. The closest fit to one threefold level has a split-off energy of under 1 meV. That doesn't count as a value, since unrelated levels can fit so small an energy by chance.", "Without the coupling, the valence edge isn't a threefold level that lies clear of the other bands, so it gets no split-off energy."]}, "run_times": {"this_property": ["r²SCAN single point, 2 runs (16 atoms): 17 s (16 k-points) and 25 s (4×4×4 k-mesh) on 4 vCPUs (Intel Xeon).", "r²SCAN single point with band energies (16 atoms, 16 k-points, bands at 30 k-points): 6 s on 16 vCPUs (AMD EPYC).", "r²SCAN single point with band energies (16 atoms, 16 k-points, bands at 11 k-points): 28 s on 4 vCPUs (Intel Xeon).", "r²SCAN+SOC single point with band energies (16 atoms, 16 k-points, with a search for the band edges over many further k-points): 23 s on 16 vCPUs (Intel Xeon).", "Together these used 12 vCPU-minutes."]}}